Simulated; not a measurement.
{"formula": "BeGa2S4", "space_group": "I-42m", "property": "relaxed structure and formation energy", "method": {"name": "r²SCAN", "program": "dft", "known_error": "On compounds other than oxides and halides in our tests, it missed measured formation enthalpies by 0.06 eV per atom and volumes by 1.6% on average. Its competing phases and elements may have used any of our builds. Put on one zero, their energies agreed within 0.13 meV per atom in nine of ten, but about one magnetic run in fifty ended in another state."}, "notes": ["A learned potential took the relaxation's first steps, and DFT finished it. No distortion of lower symmetry was looked for, except any that an order of spins or orbitals brings, so the crystal may be unstable against one.", "The hull is built from a list of measured and predicted phases of these elements, in the same method. Most of those were relaxed by a learned potential and then loosely by DFT, which in a few left the potential's cell as it was.", "The formation energy is relative to hcp Be, α-Ga and orthorhombic S₈.", "The gap in r²SCAN is typically 20 to 30% too narrow, by our tests."], "values": {"formation_energy_eV_per_atom": -0.946, "energy_above_hull_meV_per_atom": 0, "cohesive_energy_eV_per_atom": 3.99, "band_gap_eV": 2.79, "gap_is_direct": true, "least_direct_gap_eV": 2.79, "density_g_per_cm3": 3.4, "volume_Å3_per_atom": 19.29, "magnetic_order": "none", "dimensions_of_bonding": 3, "is_polar": false, "nearest_neighbours_Å": {"Be–S": 2.12, "Ga–S": 2.29}, "neighbours": {"Be": "4 S at 2.12 Å [BeS₄ tetrahedron, angles 107 to 114°]", "Ga": "4 S at 2.29 Å [GaS₄ tetrahedron]", "S": "1 Be at 2.12 Å and 2 Ga at 2.29 Å"}, "shortest_distances_of_other_pairs_Å": {"Be–Ga": 3.61, "Ga–Ga": 3.66}, "lowest_mixture_of_other_formulas": [{"formula": "Ga2S3", "space_group": "Cc", "share_of_atoms": 0.714, "formation_energy_eV_per_atom": -0.813, "structure_is_from": "the Materials Project"}, {"formula": "BeS", "space_group": "F-43m", "share_of_atoms": 0.286, "formation_energy_eV_per_atom": -1.222, "structure_is_from": "the Materials Project"}], "energy_above_that_mixture_meV_per_atom": -16}, "structure": {"cell": {"a": 5.174, "c": 10.086}, "sites": [["Be", "2a", 0, 0, 0], ["Ga", "4d", 0, 0.5, 0.25], ["S", "8i", 0.2428, 0.2428, 0.114]], "relaxed_in": "r²SCAN", "before_relaxation": {"source": "a calculated one, made by putting other elements into a structure from the Materials Project or the Crystallography Open Database and relaxing it with the learned potential PET-OMat", "space_group": "I-42m", "cell": {"a": 5.23, "c": 10.121}, "sites": [["Be", "2a", 0, 0, 0], ["Ga", "4d", 0, 0.5, 0.25], ["S", "8i", 0.242, 0.242, 0.1129]]}}, "notes_on_the_results": {"notes": ["Through its 4 S, Be shares corners with 8 Ga. Through its 4 S, Ga shares corners with 4 Be and 4 Ga (Ga–S–Ga 106°).", "Another structure of this formula, one built by analogy with a form of ZnGa₂S₄, in space group I-4, lies 6 meV per atom above the crystal.", "The relaxed crystal is itself among the listed phases, one from OQMD.", "No moments survive from a start with parallel spins.", "The band gap is direct, at Γ."]}, "run_times": {"relaxation_and_ground_state": ["r²SCAN single point, 2 runs (7 atoms): 6 s (288 k-points) and 7 s (75 k-points, spin-polarised) on 4 vCPUs (Intel Xeon).", "r²SCAN relaxation (7 atoms, 75 k-points, 4 steps): 4 s on 4 vCPUs (AMD EPYC 9R45).", "r²SCAN single point with band energies, 2 runs (7 atoms, 75 k-points): 5 s (bands at 55 k-points) and 5 s (bands at 3 k-points) on 4 vCPUs.", "Together these used 1.8 vCPU-minutes."]}}